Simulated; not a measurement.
{"formula": "SrNb2V2O11", "space_group": "R-3m", "property": "effective masses", "method": {"name": "r²SCAN without spin–orbit coupling or phonons, as the bare bands' conductivity masses, averaged over each edge's carriers at 300 K", "program": "The DFT code and BoltzTraP2 26.3.1", "known_error": "In our tests against HSE06 with spin–orbit coupling, r²SCAN's mean masses were 8% off for the electrons of 12 semiconductors and 13% off for the holes of nine, which were mostly too light."}, "notes": ["A carrier's mass is the harmonic mean over directions.", "The distance to the next band is the least at one k-point, among the states within 0.1 eV of the edge.", "Values are capped at 50 mₑ. A heavier mass is only rough, and the interpolation's noise can make it far too light.", "Coordinates of k are in the reciprocal axes of the conventional cell.", "The remaining notes are on the crystal's structure and ground state.", "In our tests on thirteen oxides of pentavalent V, the gap in r²SCAN was from 13% narrower than the measured one to 30% wider, and more often wider."], "structure": {"cell": {"a": 5.548, "c": 26.999}, "sites": [["Sr", "3a", 0, 0, 0], ["Nb", "6c", 0, 0, 0.1289], ["V", "6c", 0, 0, 0.3929], ["O", "6c", 0, 0, 0.3325], ["O", "9d", 0.5, 0, 0.5], ["O", "18h", 0.1607, 0.8393, 0.0787]], "relaxed_in": "r²SCAN", "starting_structure": "a calculated one, made by putting other elements into a structure from the Materials Project or the Crystallography Open Database and relaxing it with the learned potential PET-OMat"}, "values": {"electron_mass_mₑ": 1.2, "electron_masses_by_direction_mₑ": {"in the ab plane": 0.9, "along c": 2.7}, "electron_density_of_states_mass_mₑ": 1.8, "effective_density_of_conduction_states_at_300_K_per_cm3": 6.2e+19, "conduction_bottom_at": "Γ", "distance_to_the_next_conduction_band_eV": 0.0, "hole_mass_mₑ": 2.2, "hole_masses_by_direction_mₑ": {"in the ab plane": 1.5, "along c": "over 50"}, "hole_density_of_states_mass_mₑ": 3.3, "effective_density_of_valence_states_at_300_K_per_cm3": 1.5e+20, "valence_top_at": "zone-boundary point k = (0, 0, 1.5)", "distance_to_the_next_valence_band_eV": 0.09}, "ground_state": {"method": "r²SCAN", "program": "dft", "energy_above_hull_meV_per_atom": 5, "magnetic_order": "none"}, "notes_on_the_results": {"notes": ["Two bands meet at the conduction bottom, to within 5 meV.", "The valence band comes within 0.02 eV of its top at Γ too.", "Holes, whose edge lies at the zone-boundary point k = (0, 0, 1.5): 1.46 mₑ in the ab plane and 210 along c, with a harmonic mean of 2.18. Their band comes within 0.02 eV of that edge at Γ, where the gap counts as direct. Their density-of-states mass, with all bands and valleys, is 3.29 mₑ. At the edge's own wavevector, the next band lies 0.20 eV lower. Among the states within 0.1 eV of the edge, that vertical distance falls to about 0.09 eV."]}, "run_times": {"this_property": ["r²SCAN single point with band energies (16 atoms, 32 k-points, bands at 35 k-points): 10 s on 4 vCPUs (Intel Xeon).", "r²SCAN single point with band energies, 4 runs (16 atoms, 32 k-points): from 6 s (bands at 175 k-points) to 14 s (bands at 320 k-points) on 16 vCPUs (AMD EPYC), summing to 39 s.", "BoltzTraP2, band interpolation and Boltzmann transport (16 atoms, 7 bands, 300 irreducible k-points): 5 s on 4 vCPUs (AMD EPYC).", "Together these used 11 vCPU-minutes."]}}